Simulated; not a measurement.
{"series": "A molecule breaks one of a surface atom's bonds (the etchant: HF; the proton's relay: none; the surface: Si₀.₅Ge₀.₅(100)-(2×1), with one H on each dimer atom; the site: 1; the bond: to *SiH (a dimer bond); the atom's bonds to the solid: 3)", "what_changes": "the atom's end groups", "about": "These values are gathered from the members' own records, and the series may have further members that aren't given here. A pair of members is compared in the methods that have both. The methods disagree on it if two put it in opposite orders, each by more than any stated margin, and it's otherwise too close to tell if one is within that margin. Signs are counted likewise. A percentage is null where the mean size is within the margin. Agreement between methods doesn't show that they're right.", "quantities": [{"quantity": "the barrier from the lowest earlier minimum on the surface to the saddle, in eV", "methods_and_checks": ["Plane-wave PAW DFT on slabs in the DFT code, with no zero-point terms. A learned potential proposed the structures, r²SCAN+rVV10 converged them, and any other method is a single point on those. Where 17 saddles from the same search were set against experiments, mostly for small molecules on silicon and metals, r²SCAN+rVV10's energy from the gas was off by 0.38 eV on average (70% of their mean size), and too low in 16. Against seven measured activation energies of eliminations from silanes, halodisilanes and germanes in the gas, r²SCAN+rVV10 with zero-point terms was off by 0.18 eV on average (8%), and missed our mark on the changes between like reactions (0.28 eV off, or about 100% of their mean size). On those molecules ωB97M-V (7%) and CCSD(T) (5%) met our marks. The highest step of one atom's removal didn't predict the measured activation energies of eight whole etches of Si and SiO₂, and missed our mark. Three of those, all by halogens or their atoms, had a stage for which no path to a stable product was found, and the other five were off by 0.8 eV on average (about 80%). RPBE has no dispersion term, so can put a state that dispersion binds, as it does a large adsorbed molecule, far too high. The methods' agreement is therefore also counted without it."], "members": [{"member": "F", "note": "Its own record lists a doubt.", "r²SCAN+rVV10": 1.6, "HSE06-D3(BJ)": 1.66, "rev-vdW-DF2": 1.49, "RPBE": 1.53, "ωB97M-V": 1.8}, {"member": "H", "note": "Its own record lists a doubt.", "r²SCAN+rVV10": 1.59, "HSE06-D3(BJ)": 1.62, "rev-vdW-DF2": 1.41, "RPBE": 1.45, "ωB97M-V": 1.79}], "agreement": {"margin": 0.03, "all methods but RPBE": {"on_each_member's_sign": {"agree": 2, "disagree": 0}, "on_each_pair's_order": {"agree": 0, "disagree": 0, "too_close_to_tell": 1}}, "all methods": {"on_each_member's_sign": {"agree": 2, "disagree": 0}, "on_each_pair's_order": {"agree": 0, "disagree": 0, "too_close_to_tell": 1}}, "HSE06-D3(BJ) against r²SCAN+rVV10": {"on_each_member's_sign": {"agree": 2, "disagree": 0}, "on_each_pair's_order": {"agree": 0, "disagree": 0, "too_close_to_tell": 1}, "mean_difference": 0.045, "mean_absolute_difference_as_percent_of_the_mean_size": 2.8, "mean_absolute_difference_in_changes_between_members_as_percent_of_their_mean_size": null}, "rev-vdW-DF2 against r²SCAN+rVV10": {"on_each_member's_sign": {"agree": 2, "disagree": 0}, "on_each_pair's_order": {"agree": 0, "disagree": 0, "too_close_to_tell": 1}, "mean_difference": -0.145, "mean_absolute_difference_as_percent_of_the_mean_size": 9.1, "mean_absolute_difference_in_changes_between_members_as_percent_of_their_mean_size": null}, "ωB97M-V against r²SCAN+rVV10": {"on_each_member's_sign": {"agree": 2, "disagree": 0}, "on_each_pair's_order": {"agree": 0, "disagree": 0, "too_close_to_tell": 1}, "mean_difference": 0.2, "mean_absolute_difference_as_percent_of_the_mean_size": 12.5, "mean_absolute_difference_in_changes_between_members_as_percent_of_their_mean_size": null}, "RPBE against r²SCAN+rVV10": {"on_each_member's_sign": {"agree": 2, "disagree": 0}, "on_each_pair's_order": {"agree": 0, "disagree": 0, "too_close_to_tell": 1}, "mean_difference": -0.105, "mean_absolute_difference_as_percent_of_the_mean_size": 6.6, "mean_absolute_difference_in_changes_between_members_as_percent_of_their_mean_size": null}}}, {"quantity": "the largest rise on the whole way from the reactants to the products, any desorption included, in eV", "methods_and_checks": ["Plane-wave PAW DFT on slabs in the DFT code, with no zero-point terms. A learned potential proposed the structures, r²SCAN+rVV10 converged them, and any other method is a single point on those. Where 17 saddles from the same search were set against experiments, mostly for small molecules on silicon and metals, r²SCAN+rVV10's energy from the gas was off by 0.38 eV on average (70% of their mean size), and too low in 16. Against seven measured activation energies of eliminations from silanes, halodisilanes and germanes in the gas, r²SCAN+rVV10 with zero-point terms was off by 0.18 eV on average (8%), and missed our mark on the changes between like reactions (0.28 eV off, or about 100% of their mean size). On those molecules ωB97M-V (7%) and CCSD(T) (5%) met our marks. The highest step of one atom's removal didn't predict the measured activation energies of eight whole etches of Si and SiO₂, and missed our mark. Three of those, all by halogens or their atoms, had a stage for which no path to a stable product was found, and the other five were off by 0.8 eV on average (about 80%). RPBE has no dispersion term, so can put a state that dispersion binds, as it does a large adsorbed molecule, far too high. The methods' agreement is therefore also counted without it."], "members": [{"member": "F", "note": "Its own record lists a doubt.", "r²SCAN+rVV10": 1.6, "HSE06-D3(BJ)": 1.66, "rev-vdW-DF2": 1.49, "RPBE": 1.53, "ωB97M-V": 1.8}, {"member": "H", "note": "Its own record lists a doubt.", "r²SCAN+rVV10": 1.59, "HSE06-D3(BJ)": 1.62, "rev-vdW-DF2": 1.41, "RPBE": 1.49, "ωB97M-V": 1.79}], "agreement": {"margin": 0.03, "all methods but RPBE": {"on_each_member's_sign": {"agree": 2, "disagree": 0}, "on_each_pair's_order": {"agree": 0, "disagree": 0, "too_close_to_tell": 1}}, "all methods": {"on_each_member's_sign": {"agree": 2, "disagree": 0}, "on_each_pair's_order": {"agree": 0, "disagree": 0, "too_close_to_tell": 1}}, "HSE06-D3(BJ) against r²SCAN+rVV10": {"on_each_member's_sign": {"agree": 2, "disagree": 0}, "on_each_pair's_order": {"agree": 0, "disagree": 0, "too_close_to_tell": 1}, "mean_difference": 0.045, "mean_absolute_difference_as_percent_of_the_mean_size": 2.8, "mean_absolute_difference_in_changes_between_members_as_percent_of_their_mean_size": null}, "rev-vdW-DF2 against r²SCAN+rVV10": {"on_each_member's_sign": {"agree": 2, "disagree": 0}, "on_each_pair's_order": {"agree": 0, "disagree": 0, "too_close_to_tell": 1}, "mean_difference": -0.145, "mean_absolute_difference_as_percent_of_the_mean_size": 9.1, "mean_absolute_difference_in_changes_between_members_as_percent_of_their_mean_size": null}, "ωB97M-V against r²SCAN+rVV10": {"on_each_member's_sign": {"agree": 2, "disagree": 0}, "on_each_pair's_order": {"agree": 0, "disagree": 0, "too_close_to_tell": 1}, "mean_difference": 0.2, "mean_absolute_difference_as_percent_of_the_mean_size": 12.5, "mean_absolute_difference_in_changes_between_members_as_percent_of_their_mean_size": null}, "RPBE against r²SCAN+rVV10": {"on_each_member's_sign": {"agree": 2, "disagree": 0}, "on_each_pair's_order": {"agree": 0, "disagree": 0, "too_close_to_tell": 1}, "mean_difference": -0.085, "mean_absolute_difference_as_percent_of_the_mean_size": 5.3, "mean_absolute_difference_in_changes_between_members_as_percent_of_their_mean_size": null}}}, {"quantity": "the saddle's energy from the gas, in eV", "methods_and_checks": ["Plane-wave PAW DFT on slabs in the DFT code, with no zero-point terms. A learned potential proposed the structures, r²SCAN+rVV10 converged them, and any other method is a single point on those. Where 17 saddles from the same search were set against experiments, mostly for small molecules on silicon and metals, r²SCAN+rVV10's energy from the gas was off by 0.38 eV on average (70% of their mean size), and too low in 16. Against seven measured activation energies of eliminations from silanes, halodisilanes and germanes in the gas, r²SCAN+rVV10 with zero-point terms was off by 0.18 eV on average (8%), and missed our mark on the changes between like reactions (0.28 eV off, or about 100% of their mean size). On those molecules ωB97M-V (7%) and CCSD(T) (5%) met our marks. The highest step of one atom's removal didn't predict the measured activation energies of eight whole etches of Si and SiO₂, and missed our mark. Three of those, all by halogens or their atoms, had a stage for which no path to a stable product was found, and the other five were off by 0.8 eV on average (about 80%). RPBE has no dispersion term, so can put a state that dispersion binds, as it does a large adsorbed molecule, far too high. The methods' agreement is therefore also counted without it."], "members": [{"member": "F", "note": "Its own record lists a doubt.", "r²SCAN+rVV10": 1.05, "HSE06-D3(BJ)": 1.18, "rev-vdW-DF2": 0.99, "RPBE": 1.33, "ωB97M-V": 1.26}, {"member": "H", "note": "Its own record lists a doubt.", "r²SCAN+rVV10": 1.35, "HSE06-D3(BJ)": 1.43, "rev-vdW-DF2": 1.22, "RPBE": 1.49, "ωB97M-V": 1.57}], "agreement": {"margin": 0.03, "all methods but RPBE": {"on_each_member's_sign": {"agree": 2, "disagree": 0}, "on_each_pair's_order": {"agree": 1, "disagree": 0}}, "all methods": {"on_each_member's_sign": {"agree": 2, "disagree": 0}, "on_each_pair's_order": {"agree": 1, "disagree": 0}}, "HSE06-D3(BJ) against r²SCAN+rVV10": {"on_each_member's_sign": {"agree": 2, "disagree": 0}, "on_each_pair's_order": {"agree": 1, "disagree": 0}, "mean_difference": 0.105, "mean_absolute_difference_as_percent_of_the_mean_size": 8.7, "mean_absolute_difference_in_changes_between_members_as_percent_of_their_mean_size": 16.7}, "rev-vdW-DF2 against r²SCAN+rVV10": {"on_each_member's_sign": {"agree": 2, "disagree": 0}, "on_each_pair's_order": {"agree": 1, "disagree": 0}, "mean_difference": -0.095, "mean_absolute_difference_as_percent_of_the_mean_size": 7.9, "mean_absolute_difference_in_changes_between_members_as_percent_of_their_mean_size": 23.3}, "ωB97M-V against r²SCAN+rVV10": {"on_each_member's_sign": {"agree": 2, "disagree": 0}, "on_each_pair's_order": {"agree": 1, "disagree": 0}, "mean_difference": 0.215, "mean_absolute_difference_as_percent_of_the_mean_size": 17.9, "mean_absolute_difference_in_changes_between_members_as_percent_of_their_mean_size": 3.3}, "RPBE against r²SCAN+rVV10": {"on_each_member's_sign": {"agree": 2, "disagree": 0}, "on_each_pair's_order": {"agree": 1, "disagree": 0}, "mean_difference": 0.21, "mean_absolute_difference_as_percent_of_the_mean_size": 17.5, "mean_absolute_difference_in_changes_between_members_as_percent_of_their_mean_size": 46.7}}}, {"quantity": "the adsorption energy, in eV", "methods_and_checks": ["Plane-wave PAW DFT on slabs in the DFT code, with no zero-point terms. A learned potential proposed the structures, r²SCAN+rVV10 converged them, and any other method is a single point on those. Where 17 saddles from the same search were set against experiments, mostly for small molecules on silicon and metals, r²SCAN+rVV10's energy from the gas was off by 0.38 eV on average (70% of their mean size), and too low in 16. Against seven measured activation energies of eliminations from silanes, halodisilanes and germanes in the gas, r²SCAN+rVV10 with zero-point terms was off by 0.18 eV on average (8%), and missed our mark on the changes between like reactions (0.28 eV off, or about 100% of their mean size). On those molecules ωB97M-V (7%) and CCSD(T) (5%) met our marks. The highest step of one atom's removal didn't predict the measured activation energies of eight whole etches of Si and SiO₂, and missed our mark. Three of those, all by halogens or their atoms, had a stage for which no path to a stable product was found, and the other five were off by 0.8 eV on average (about 80%). RPBE has no dispersion term, so can put a state that dispersion binds, as it does a large adsorbed molecule, far too high. The methods' agreement is therefore also counted without it."], "members": [{"member": "F", "note": "Its own record lists a doubt.", "r²SCAN+rVV10": -0.55, "HSE06-D3(BJ)": -0.48, "rev-vdW-DF2": -0.5, "RPBE": -0.2, "ωB97M-V": -0.53}, {"member": "H", "note": "Its own record lists a doubt.", "r²SCAN+rVV10": -0.24, "HSE06-D3(BJ)": -0.19, "rev-vdW-DF2": -0.2, "RPBE": 0.03, "ωB97M-V": -0.22}], "agreement": {"margin": 0.03, "all methods but RPBE": {"on_each_member's_sign": {"agree": 2, "disagree": 0}, "on_each_pair's_order": {"agree": 1, "disagree": 0}}, "all methods": {"on_each_member's_sign": {"agree": 1, "disagree": 0, "too_close_to_tell": 1}, "on_each_pair's_order": {"agree": 1, "disagree": 0}}, "HSE06-D3(BJ) against r²SCAN+rVV10": {"on_each_member's_sign": {"agree": 2, "disagree": 0}, "on_each_pair's_order": {"agree": 1, "disagree": 0}, "mean_difference": 0.06, "mean_absolute_difference_as_percent_of_the_mean_size": 15.2, "mean_absolute_difference_in_changes_between_members_as_percent_of_their_mean_size": 6.5}, "rev-vdW-DF2 against r²SCAN+rVV10": {"on_each_member's_sign": {"agree": 2, "disagree": 0}, "on_each_pair's_order": {"agree": 1, "disagree": 0}, "mean_difference": 0.045, "mean_absolute_difference_as_percent_of_the_mean_size": 11.4, "mean_absolute_difference_in_changes_between_members_as_percent_of_their_mean_size": 3.2}, "ωB97M-V against r²SCAN+rVV10": {"on_each_member's_sign": {"agree": 2, "disagree": 0}, "on_each_pair's_order": {"agree": 1, "disagree": 0}, "mean_difference": 0.02, "mean_absolute_difference_as_percent_of_the_mean_size": 5.1, "mean_absolute_difference_in_changes_between_members_as_percent_of_their_mean_size": 0.0}, "RPBE against r²SCAN+rVV10": {"on_each_member's_sign": {"agree": 1, "disagree": 0, "too_close_to_tell": 1}, "on_each_pair's_order": {"agree": 1, "disagree": 0}, "mean_difference": 0.31, "mean_absolute_difference_as_percent_of_the_mean_size": 78.5, "mean_absolute_difference_in_changes_between_members_as_percent_of_their_mean_size": 25.8}}}, {"quantity": "the reaction energy, in eV", "methods_and_checks": ["Plane-wave PAW DFT on slabs in the DFT code, with no zero-point terms. A learned potential proposed the structures, r²SCAN+rVV10 converged them, and any other method is a single point on those. Where 17 saddles from the same search were set against experiments, mostly for small molecules on silicon and metals, r²SCAN+rVV10's energy from the gas was off by 0.38 eV on average (70% of their mean size), and too low in 16. Against seven measured activation energies of eliminations from silanes, halodisilanes and germanes in the gas, r²SCAN+rVV10 with zero-point terms was off by 0.18 eV on average (8%), and missed our mark on the changes between like reactions (0.28 eV off, or about 100% of their mean size). On those molecules ωB97M-V (7%) and CCSD(T) (5%) met our marks. The highest step of one atom's removal didn't predict the measured activation energies of eight whole etches of Si and SiO₂, and missed our mark. Three of those, all by halogens or their atoms, had a stage for which no path to a stable product was found, and the other five were off by 0.8 eV on average (about 80%). RPBE has no dispersion term, so can put a state that dispersion binds, as it does a large adsorbed molecule, far too high. The methods' agreement is therefore also counted without it."], "members": [{"member": "F", "note": "Its own record lists a doubt.", "r²SCAN+rVV10": -0.82, "HSE06-D3(BJ)": -0.61, "rev-vdW-DF2": -0.69, "RPBE": -0.28, "ωB97M-V": -0.85}, {"member": "H", "note": "Its own record lists a doubt. It's to the lowest product found. The path's own is -0.50 eV in r²SCAN+rVV10. ", "r²SCAN+rVV10": -0.61, "HSE06-D3(BJ)": -0.42, "rev-vdW-DF2": -0.52, "RPBE": -0.14, "ωB97M-V": -0.64}], "agreement": {"margin": 0.03, "all methods but RPBE": {"on_each_member's_sign": {"agree": 2, "disagree": 0}, "on_each_pair's_order": {"agree": 1, "disagree": 0}}, "all methods": {"on_each_member's_sign": {"agree": 2, "disagree": 0}, "on_each_pair's_order": {"agree": 1, "disagree": 0}}, "HSE06-D3(BJ) against r²SCAN+rVV10": {"on_each_member's_sign": {"agree": 2, "disagree": 0}, "on_each_pair's_order": {"agree": 1, "disagree": 0}, "mean_difference": 0.2, "mean_absolute_difference_as_percent_of_the_mean_size": 28.0, "mean_absolute_difference_in_changes_between_members_as_percent_of_their_mean_size": 9.5}, "rev-vdW-DF2 against r²SCAN+rVV10": {"on_each_member's_sign": {"agree": 2, "disagree": 0}, "on_each_pair's_order": {"agree": 1, "disagree": 0}, "mean_difference": 0.11, "mean_absolute_difference_as_percent_of_the_mean_size": 15.4, "mean_absolute_difference_in_changes_between_members_as_percent_of_their_mean_size": 19.0}, "ωB97M-V against r²SCAN+rVV10": {"on_each_member's_sign": {"agree": 2, "disagree": 0}, "on_each_pair's_order": {"agree": 1, "disagree": 0}, "mean_difference": -0.03, "mean_absolute_difference_as_percent_of_the_mean_size": 4.2, "mean_absolute_difference_in_changes_between_members_as_percent_of_their_mean_size": 0.0}, "RPBE against r²SCAN+rVV10": {"on_each_member's_sign": {"agree": 2, "disagree": 0}, "on_each_pair's_order": {"agree": 1, "disagree": 0}, "mean_difference": 0.505, "mean_absolute_difference_as_percent_of_the_mean_size": 70.6, "mean_absolute_difference_in_changes_between_members_as_percent_of_their_mean_size": 33.3}}}]}